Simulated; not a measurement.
{"formula": "ScMgPd4Sn2", "space_group": "R-3m", "property": "orbital make-up of the electronic states", "method": {"name": "r²SCAN, with Löwdin's projections of the states", "program": "our DFT code", "known_error": "In our tests on 61 crystals, our DFT code and VASP agreed within 0.05 eV on a centre and 1 point on a share nine times in ten, but another choice of orbitals often changes a share by 10 to 60% of itself, and typically moves a centre by 0.1 eV, or by 0.3 for an early metal's d and 0.7 for a metal's p."}, "notes": ["Our DFT code projects the states on free atoms' orbitals, made orthogonal by Löwdin's method, and our own script averages over energy, so counts and shares are approximate.", "A shell's centre is the mean energy of the middle 80% of its filled states, over all its element's atoms, and its marks are the means around their 10% and 90% points. Its count includes its share of the bonds, so a formally empty shell has one too.", "Energies are from the Fermi level, and states are counted down to −12 eV, or −17 for Sc 3d, Sn 5s and Sn 5p. A shell may have gaps between its marks, so its centre is a mean and needn't be a level. Weight in a distant band can pull a mark far out, and the centre too.", "Densities of states are of both spins, and are converged to about 5%, except beside narrow peaks and in dips. Those at the Fermi level are averaged over about 0.1 eV, so beside a steep edge they take in its tail.", "The rest of the states lies in shells that aren't named, such as most elements' outer s, or in no orbital, as between the atoms. Most metals' empty p shells aren't projected on, so their neighbours' counts and shares take in part of that weight.", "The d shell of Sc is wide enough to take in part of the neighbours' states, so its weight in the filled states and at the Fermi level can be too high.", "These states are calculated without spin–orbit coupling, which would split Sn 5p."], "structure": {"cell": {"a": 4.594, "c": 22.498}, "sites": [["Sc", "3a", 0, 0, 0], ["Mg", "3b", 0, 0, 0.5], ["Pd", "6c", 0, 0, 0.1252], ["Pd", "6c", 0, 0, 0.3754], ["Sn", "6c", 0, 0, 0.2494]], "relaxed_in": "r²SCAN", "starting_structure": "a calculated one from the Alexandria database"}, "values": {"filled_shells": {"Sc 3d": {"electrons_per_atom": 1.8, "centre_eV": -2.75, "lower_mark_eV": -5.9, "upper_mark_eV": -0.3}, "Pd 4d": {"electrons_per_atom": 9.4, "centre_eV": -3.47, "lower_mark_eV": -4.9, "upper_mark_eV": -2.0}, "Sn 5s": {"electrons_per_atom": 1.4, "centre_eV": -8.24, "lower_mark_eV": -9.6, "upper_mark_eV": -2.4}, "Sn 5p": {"electrons_per_atom": 3.1, "centre_eV": -3.56, "lower_mark_eV": -5.8, "upper_mark_eV": -0.6}}, "states_at_the_fermi_level_per_eV_per_atom": 0.42, "mean_states_per_eV_per_atom_in_ranges_from_the_fermi_level": {"−1.5 to 0 eV": 0.48, "−0.3 to 0 eV": 0.42, "0 to 0.3 eV": 0.43, "0 to 1.5 eV": 0.35}, "shares_at_the_fermi_level_percent": {"Sn 5p": 35, "Pd 4d": 28, "Sc 3d": 20, "Sn 5s": 3, "the rest": 13}, "states_at_the_fermi_level_per_eV_per_atom_of_its_element": {"Sc 3d": 0.68, "Pd 4d": 0.23, "Sn 5s": 0.057, "Sn 5p": 0.58}}, "ground_state": {"method": "r²SCAN", "program": "our DFT code", "energy_above_hull_meV_per_atom": 11, "magnetic_order": "none"}, "notes_on_the_results": {"notes": ["Within 1.5 eV of the Fermi level the density of states, per eV and atom and averaged over about 0.1 eV, is highest (0.82) at −1.10 eV. It stays above half of that from −1.28 to +0.28 eV. Within 1.5 eV of the Fermi level it is lowest (0.17) at the lower end of that range."]}, "run_times": {"this_property": ["Our DFT code, r²SCAN single point with density of states (8 atoms, 9×9×9 k-mesh, 17×17×17 k-mesh for the density of states): 25 s on 16 vCPUs (AMD EPYC)."]}}